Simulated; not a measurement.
{"formula": "La2Ti2O7", "space_group": "P2_1", "property": "electric field gradients and quadrupole couplings", "method": {"name": "r²SCAN", "program": "dft", "known_error": "In our tests on 74 crystals, 83 quadrupole couplings of various elements lay typically 10% from the measured ones, and within 25% four times in five, though small ones can be far off."}, "notes": ["The gradients are for atoms at rest. Vzz is the tensor's principal value of largest size. A coupling is the size of eQVzz/h, for the isotope's tabulated quadrupole moment Q (Stone, IAEA, INDC(NDS)-0833, 2021). A site's number counts its element's sites in the structure's order.", "The remaining notes are on the crystal's structure and ground state.", "In a wide-gap oxide of Ti, V, Nb, Ta, Mo or W, the gap in r²SCAN is typically 0 to 15% below the measured edge of absorption, by our tests."], "caution": "Some of these results are doubtful; see the notes after them.", "structure": {"cell": {"a": 7.784, "b": 5.563, "c": 13.08, "beta": 98.58}, "sites": [["La", "2a", 0.1475, 0, 0.0819], ["La", "2a", 0.2267, 0.5901, 0.4026], ["La", "2a", 0.2792, 0.0959, 0.6148], ["La", "2a", 0.3504, 0.5433, 0.8892], ["Ti", "2a", 0.0319, 0.5842, 0.6193], ["Ti", "2a", 0.0774, 0.0534, 0.8225], ["Ti", "2a", 0.417, 0.5491, 0.1741], ["Ti", "2a", 0.4725, 0.0855, 0.379], ["O", "2a", 0.0333, 0.3305, 0.5177], ["O", "2a", 0.0297, 0.8954, 0.686], ["O", "2a", 0.0864, 0.7928, 0.9076], ["O", "2a", 0.1033, 0.3856, 0.7265], ["O", "2a", 0.1217, 0.2734, 0.9303], ["O", "2a", 0.1741, 0.6318, 0.1952], ["O", "2a", 0.2233, 0.0504, 0.3925], ["O", "2a", 0.2733, 0.6607, 0.5932], ["O", "2a", 0.3273, 0.0209, 0.8083], ["O", "2a", 0.3835, 0.278, 0.1028], ["O", "2a", 0.4033, 0.7633, 0.0611], ["O", "2a", 0.4381, 0.3998, 0.3154], ["O", "2a", 0.4761, 0.3298, 0.5197], ["O", "2a", 0.4897, 0.8915, 0.2705]], "relaxed_in": "r²SCAN", "starting_structure": "a measured one from the Crystallography Open Database"}, "values": {"sites": {"La1": {"Vzz_1e21_V_per_m2": 24.9, "asymmetry": 0.24, "Vzz_axis": "at 75° to its shortest bond (to O)", "isotope": "139La", "quadrupole_coupling_size_MHz": 124, "highest_NQR_line_MHz": 26.5}, "La2": {"Vzz_1e21_V_per_m2": 12.4, "asymmetry": 0.67, "Vzz_axis": "at 81° to its shortest bond (to O)", "isotope": "139La", "quadrupole_coupling_size_MHz": 61.5, "highest_NQR_line_MHz": 12.6}, "La3": {"Vzz_1e21_V_per_m2": 11.6, "asymmetry": 0.39, "Vzz_axis": "at 45° to its shortest bond (to O)", "isotope": "139La", "quadrupole_coupling_size_MHz": 57.6, "highest_NQR_line_MHz": 12.2}, "La4": {"Vzz_1e21_V_per_m2": -17.3, "asymmetry": 0.93, "Vzz_axis": "at 24° to its shortest bond (to O)", "isotope": "139La", "quadrupole_coupling_size_MHz": 86.1, "highest_NQR_line_MHz": 16.7}, "Ti1": {"Vzz_1e21_V_per_m2": -3.23, "asymmetry": 0.54, "isotope": "49Ti", "quadrupole_coupling_size_MHz": 19.3, "highest_NQR_line_MHz": 4.0}, "Ti2": {"Vzz_1e21_V_per_m2": -4.51, "asymmetry": 0.66, "isotope": "49Ti", "quadrupole_coupling_size_MHz": 26.9, "highest_NQR_line_MHz": 5.5}, "Ti3": {"Vzz_1e21_V_per_m2": -2.79, "asymmetry": 0.75, "isotope": "49Ti", "quadrupole_coupling_size_MHz": 16.7, "highest_NQR_line_MHz": 3.35}, "Ti4": {"Vzz_1e21_V_per_m2": -3.34, "asymmetry": 0.57, "isotope": "49Ti", "quadrupole_coupling_size_MHz": 19.9, "highest_NQR_line_MHz": 4.12}, "O1": {"Vzz_1e21_V_per_m2": -1.72, "asymmetry": 0.85, "isotope": "17O", "quadrupole_coupling_size_MHz": 1.06, "highest_NQR_line_MHz": 0.289}, "O2": {"Vzz_1e21_V_per_m2": 1.95, "asymmetry": 0.44, "isotope": "17O", "quadrupole_coupling_size_MHz": 1.2, "highest_NQR_line_MHz": 0.349}, "O3": {"Vzz_1e21_V_per_m2": -0.64, "asymmetry": 0.54, "isotope": "17O", "quadrupole_coupling_size_MHz": 0.395, "highest_NQR_line_MHz": 0.113}, "O4": {"Vzz_1e21_V_per_m2": 0.6, "asymmetry": 0.31, "isotope": "17O", "quadrupole_coupling_size_MHz": 0.373, "highest_NQR_line_MHz": 0.11}, "O5": {"Vzz_1e21_V_per_m2": 0.48, "asymmetry": 0.77, "isotope": "17O", "quadrupole_coupling_size_MHz": 0.296, "highest_NQR_line_MHz": 0.081}, "O6": {"Vzz_1e21_V_per_m2": 2.25, "asymmetry": 0.24, "isotope": "17O", "quadrupole_coupling_size_MHz": 1.39, "highest_NQR_line_MHz": 0.412}, "O7": {"Vzz_1e21_V_per_m2": 1.74, "asymmetry": 0.73, "isotope": "17O", "quadrupole_coupling_size_MHz": 1.08, "highest_NQR_line_MHz": 0.298}, "O8": {"Vzz_1e21_V_per_m2": 2.76, "asymmetry": 0.19, "isotope": "17O", "quadrupole_coupling_size_MHz": 1.71, "highest_NQR_line_MHz": 0.508}, "O9": {"Vzz_1e21_V_per_m2": 2.1, "asymmetry": 0.94, "isotope": "17O", "quadrupole_coupling_size_MHz": 1.3, "highest_NQR_line_MHz": 0.347}, "O10": {"Vzz_1e21_V_per_m2": -0.41, "asymmetry": 0.93, "isotope": "17O", "quadrupole_coupling_size_MHz": 0.252, "highest_NQR_line_MHz": 0.067}, "O11": {"Vzz_1e21_V_per_m2": 0.84, "asymmetry": 0.83, "isotope": "17O", "quadrupole_coupling_size_MHz": 0.523, "highest_NQR_line_MHz": 0.142}, "O12": {"Vzz_1e21_V_per_m2": 2.13, "asymmetry": 0.48, "isotope": "17O", "quadrupole_coupling_size_MHz": 1.32, "highest_NQR_line_MHz": 0.38}, "O13": {"Vzz_1e21_V_per_m2": -1.73, "asymmetry": 0.83, "isotope": "17O", "quadrupole_coupling_size_MHz": 1.07, "highest_NQR_line_MHz": 0.292}, "O14": {"Vzz_1e21_V_per_m2": -0.42, "asymmetry": 0.75, "isotope": "17O", "quadrupole_coupling_size_MHz": 0.262, "highest_NQR_line_MHz": 0.072}}}, "ground_state": {"method": "r²SCAN", "program": "dft", "energy_above_hull_meV_per_atom": 0, "magnetic_order": "none"}, "notes_on_the_results": {"notes": ["Where the asymmetry is near 1, Vzz's sign and axis say little."]}, "run_times": {"this_property": ["r²SCAN single point with electric field gradients (44 atoms, 80 k-points): 44 s on 16 vCPUs (AMD EPYC)."]}}